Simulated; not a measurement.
{"formula": "NHS2O4F2", "space_group": "P2_1", "property": "spin–orbit splittings at the band edges", "method": {"name": "r²SCAN with spin–orbit coupling", "program": "dft", "known_error": "In our tests on 11 semiconductors with no atom heavier than tellurium, r²SCAN's split-off energies were typically 5% under the measured ones (in Carrier and Wei, arXiv:cond-mat/0403409), while its gaps are usually too narrow, and its spin splittings have had only one test against measurement (Sakano et al., arXiv:1205.3005)."}, "notes": ["The bands, and so the gap, were made self-consistent with spin–orbit coupling, with no atom moved.", "Coordinates of k are in the reciprocal axes of the conventional cell.", "The remaining notes are on the crystal's structure and ground state.", "In a crystal of molecules, the gap in r²SCAN+rVV10 was typically 35 to 45% narrower than by G₀W₀ in our tests."], "values": {"r²SCAN_gap_without_the_coupling_eV": 6.92, "r²SCAN_gap_with_the_coupling_eV": 6.92, "valence_top_at": "zone-boundary point k = (0.5, 0, 0)", "conduction_bottom_at": "Γ", "valence_spin_splitting_meV": 0, "valence_spin_splitting_coefficient_α_eV_Å": "under 0.05", "conduction_spin_splitting_meV": 0, "conduction_spin_splitting_coefficient_α_eV_Å": "under 0.05"}, "structure": {"cell": {"a": 5.163, "b": 7.558, "c": 6.626, "beta": 102.97}, "sites": [["N", "2a", 0.1475, 0, 0.2422], ["H", "2a", 0.0483, 0.4629, 0.781], ["S", "2a", 0.2214, 0.1918, 0.3605], ["S", "2a", 0.3252, 0.9075, 0.0977], ["O", "2a", 0.0038, 0.236, 0.4477], ["O", "2a", 0.2156, 0.739, 0.0395], ["O", "2a", 0.3374, 0.3088, 0.2392], ["O", "2a", 0.4033, 0.4353, 0.8067], ["F", "2a", 0.2645, 0.0255, 0.9008], ["F", "2a", 0.4523, 0.1295, 0.5398]], "relaxed_in": "r²SCAN+rVV10", "starting_structure": "a calculated one from the Materials Project"}, "ground_state": {"method": "r²SCAN+rVV10", "program": "dft", "energy_above_hull_meV_per_atom": 75, "magnetic_order": "none"}, "notes_on_the_results": {"notes": ["Without the coupling, neither edge is a threefold level that lies clear of the other bands, so no split-off energy is given.", "Spins at the valence edge: the band's two branches lie within 1 meV of each other. Near the zone-boundary point k = (0.5, 0, 0) they have no splitting that is linear in k, or one with a coefficient under 0.05 eV Å.", "Spins at the conduction edge: the band's two branches lie within 1 meV of each other. Near Γ they have no splitting that is linear in k, or one with a coefficient under 0.05 eV Å."]}, "run_times": {"this_property": ["r²SCAN single point (20 atoms, 45 k-points): 17 s on 4 vCPUs (Intel Xeon).", "r²SCAN single point (20 atoms, 160 k-points): 18 s on 16 vCPUs (Intel Xeon).", "r²SCAN single point with band energies (20 atoms, 45 k-points, bands at 109 k-points): 15 s on 16 vCPUs (Intel Xeon).", "r²SCAN single point with band energies (20 atoms, 45 k-points, bands at 21 k-points): 14 s on 4 vCPUs (AMD EPYC).", "r²SCAN+SOC single point with band energies (20 atoms, 45 k-points, with a search for the band edges over many further k-points): 68 s on 16 vCPUs (Intel Xeon).", "Together these used 29 vCPU-minutes."]}}